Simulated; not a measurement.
{"material": "amorphous Hf₀.₈Dy₀.₂O₁.₉ on 4H-SiC", "family": "amorphous insulators on GaN and silicon carbide", "design": {"channel": "4H-SiC", "host": "Hf", "guest": "Dy", "share": 0.2, "nitrogen": 0}, "what": "one cell of amorphous Hf₀.₈Dy₀.₂O₁.₉", "formula": "Dy6Hf24O57", "method": "Quenched from the melt with the learned potential PET-MAD, which also gave the vibrations, and relaxed with its cell in r²SCAN (our DFT code). The gap with vibrations is from one snapshot, so its difference from the gap at rest is noisy. A gap is at Γ. It passes over one filled level for every 20 anions, and up to as many empty ones that are spread over fewer than ten atoms. The optical permittivity is from r²SCAN in VASP.", "check_against_measurements": {"summary": "Barriers for holes were compared with 18 photoemission values from three groups, mostly of simple oxides on GaN. A change of insulator within one group's values was 0.63 eV off, against 1.03 eV for predicting no change, but among the metal oxides alone it was hardly better than predicting no change. Barriers for electrons failed the same check (1.6 eV off, no better than no change), and oxynitrides, the interface's own dipole and the other properties are unchecked.", "properties": {"barrier for holes": {"bar": "missed, with an error in a change of 0.63 eV, where 0.5 was allowed and predicting no change gives 1.03", "least_change_taken_as_resolved": "0.65 eV"}}, "failed": {"barrier for electrons": "an error in a change of 1.63 eV, against a bar of 0.50 and 1.60 for predicting no change"}}, "known_limit": "Against 12 measured cases on GaN and SiC, ten of this method's conduction edges were within about 0.8 eV, as often high as low. MgO's was about 3 eV too low, and that of an oxide of Al and Ti 1.5 eV too high. So a change in the barrier for electrons between insulators was no better than predicting none. Where our DFT code holds a lanthanide's 4f shell in the core, it uses pslibrary's PAW files with an added f projector. That projector was set by agreement with VASP, so a repeat in VASP isn't wholly independent.", "caveats": ["The learned potential treated Dy as Y. DFT has Dy with its 4f shell in the core, so the edges leave out any 4f levels.", "By our own rule, a cell is partly crystallised if its cations' strongest Bragg peak is over half a perfect crystal's. Glassy ones have 0.15 to 0.4 of it, and some lie between.", "The hybrid's gaps of these glasses can miss those of real films by about 2 eV either way. Silica's is 9.9 eV against a measured 8.9 (Afanas'ev and Stesmans, 2000), and MgO's barriers on GaN are 2.3 eV for holes and 0.1 for electrons, against a measured 1.2 and 2.8 (Supardan and colleagues, 2019)."], "quench_ps": 13.8, "partly_crystallised": false, "density_g_cm3": 8.425, "optical_permittivity_zz": 3.814, "gap_ev": {"r2scan": 4.566, "hse06": 5.611, "dielectric_dependent_pbe0": 6.477, "dielectric_dependent_pbe0_with_vibrations": 6.202}, "cations": {"Dy": {"anions_around": 6.167, "median_bond_angstrom": 2.293}, "Hf": {"anions_around": 6.0, "median_bond_angstrom": 2.083}}, "largest_force_left_ev_angstrom": 0.029, "structure_from_learned_potential": {"lattice_angstrom": [[10.733, 0.0, 0.0], [0.0, 10.733, 0.0], [0.0, 0.0, 10.733]], "sites_fractional": [["O", 0.1961, 0.9487, 0.5873], ["O", 0.7624, 0.1801, 0.4734], ["O", 0.2698, 0.4829, 0.3893], ["Hf", 0.8869, 0.7305, 0.7489], ["O", 0.1457, 0.9399, 0.0768], ["Hf", 0.3333, 0.5918, 0.5452], ["O", 0.4752, 0.5018, 0.2331], ["O", 0.4148, 0.682, 0.6922], ["O", 0.0898, 0.0993, 0.3099], ["Hf", 0.8241, 0.0512, 0.8512], ["O", 0.9432, 0.4585, 0.1494], ["O", 0.4981, 0.693, 0.9567], ["O", 0.4714, 0.4501, 0.9955], ["Hf", 0.6169, 0.5643, 0.3528], ["O", 0.5565, 0.9955, 0.2777], ["Hf", 0.9217, 0.0972, 0.3959], ["O", 0.9984, 0.0706, 0.7994], ["O", 0.0085, 0.446, 0.4025], ["Hf", 0.354, 0.274, 0.6682], ["Hf", 0.4026, 0.6041, 0.0963], ["O", 0.5615, 0.2708, 0.2904], ["O", 0.5265, 0.249, 0.5441], ["O", 0.8452, 0.1043, 0.0259], ["O", 0.9393, 0.9345, 0.4955], ["O", 0.3667, 0.7638, 0.4738], ["Hf", 0.6616, 0.7815, 0.9228], ["O", 0.8688, 0.2407, 0.2536], ["Dy", 0.4828, 0.8607, 0.6338], ["O", 0.7291, 0.4428, 0.4608], ["O", 0.7472, 0.3551, 0.9985], ["O", 0.5718, 0.1678, 0.0553], ["Hf", 0.4073, 0.3487, 0.3714], ["O", 0.9055, 0.6991, 0.563], ["Hf", 0.9196, 0.2743, 0.0651], ["O", 0.1497, 0.635, 0.5706], ["O", 0.7206, 0.7894, 0.1047], ["O", 0.6495, 0.9448, 0.53], ["O", 0.3684, 0.4523, 0.6862], ["Hf", 0.0378, 0.2358, 0.7056], ["O", 0.0976, 0.2534, 0.1022], ["O", 0.2205, 0.5887, 0.1149], ["Hf", 0.7039, 0.3029, 0.6079], ["Hf", 0.212, 0.1087, 0.1473], ["Hf", 0.8482, 0.4129, 0.3195], ["O", 0.7034, 0.4758, 0.1989], ["O", 0.784, 0.6121, 0.9365], ["O", 0.0506, 0.8171, 0.7355], ["Dy", 0.7813, 0.8212, 0.4228], ["Hf", 0.2209, 0.0748, 0.4511], ["O", 0.2956, 0.0007, 0.2857], ["Hf", 0.4279, 0.8673, 0.3316], ["Hf", 0.8248, 0.4404, 0.8432], ["Dy", 0.6966, 0.0043, 0.1333], ["O", 0.1198, 0.8002, 0.3515], ["O", 0.9542, 0.5605, 0.7674], ["Hf", 0.0158, 0.5035, 0.5847], ["O", 0.8108, 0.9803, 0.2972], ["Dy", 0.1852, 0.9742, 0.8072], ["Hf", 0.4728, 0.0915, 0.9075], ["O", 0.2162, 0.1697, 0.741], ["Hf", 0.838, 0.6366, 0.1271], ["Dy", 0.5081, 0.5436, 0.8018], ["Hf", 0.5895, 0.0939, 0.4344], ["Hf", 0.1557, 0.7845, 0.1746], ["O", 0.4199, 0.0115, 0.4855], ["O", 0.8372, 0.8662, 0.87], ["O", 0.6708, 0.4392, 0.7396], ["Hf", 0.5845, 0.3462, 0.1083], ["O", 0.3625, 0.7721, 0.1831], ["Hf", 0.0775, 0.8122, 0.5369], ["O", 0.3979, 0.9603, 0.7883], ["O", 0.2994, 0.2785, 0.2325], ["O", 0.5865, 0.7453, 0.3611], ["O", 0.1373, 0.3857, 0.6499], ["Dy", 0.1495, 0.4276, 0.2315], ["O", 0.9596, 0.3126, 0.8808], ["O", 0.6285, 0.9687, 0.9249], ["O", 0.7439, 0.1711, 0.7381], ["O", 0.478, 0.2326, 0.7963], ["O", 0.6747, 0.7334, 0.741], ["O", 0.8891, 0.3615, 0.6496], ["O", 0.9938, 0.7199, 0.1181], ["O", 0.3106, 0.0978, 0.9891], ["O", 0.4916, 0.5026, 0.4753], ["O", 0.0429, 0.1596, 0.5354], ["O", 0.81, 0.6354, 0.3176], ["O", 0.298, 0.2384, 0.487]]}, "structure_after_r2scan": {"lattice_angstrom": [[10.944, 0.104, -0.03], [0.104, 10.519, 0.165], [-0.03, 0.165, 10.568]], "sites_fractional": [["O", 0.2099, 0.9503, 0.5717], ["O", 0.7737, 0.1829, 0.4805], ["O", 0.2813, 0.4727, 0.3912], ["Hf", 0.9121, 0.7297, 0.77], ["O", 0.1521, 0.9457, 0.0424], ["Hf", 0.3439, 0.5968, 0.5348], ["O", 0.4802, 0.5237, 0.2268], ["O", 0.4483, 0.6872, 0.6691], ["O", 0.0748, 0.0817, 0.2979], ["Hf", 0.8187, 0.0515, 0.8615], ["O", 0.9465, 0.4649, 0.1537], ["O", 0.5102, 0.6834, 0.9366], ["O", 0.467, 0.441, 0.9964], ["Hf", 0.6165, 0.569, 0.3484], ["O", 0.5477, 0.0012, 0.2511], ["Hf", 0.9206, 0.09, 0.3984], ["O", 0.9785, 0.0498, 0.7787], ["O", 0.0146, 0.4482, 0.4062], ["Hf", 0.2978, 0.2876, 0.7028], ["Hf", 0.4016, 0.6084, 0.0833], ["O", 0.5481, 0.2705, 0.2786], ["O", 0.5434, 0.2394, 0.5242], ["O", 0.856, 0.0978, 0.0386], ["O", 0.9372, 0.9232, 0.5], ["O", 0.3524, 0.7717, 0.455], ["Hf", 0.6695, 0.7758, 0.9003], ["O", 0.8699, 0.2432, 0.2582], ["Dy", 0.4361, 0.8902, 0.6174], ["O", 0.73, 0.449, 0.4606], ["O", 0.7577, 0.361, 0.0007], ["O", 0.5976, 0.1701, 0.0412], ["Hf", 0.4127, 0.3307, 0.3957], ["O", 0.9278, 0.6893, 0.5744], ["Hf", 0.9225, 0.2745, 0.0706], ["O", 0.1624, 0.6291, 0.5711], ["O", 0.711, 0.7821, 0.0927], ["O", 0.6237, 0.9493, 0.5467], ["O", 0.3424, 0.4688, 0.6901], ["Hf", 0.0144, 0.2238, 0.7026], ["O", 0.1031, 0.2649, 0.1017], ["O", 0.2218, 0.5944, 0.122], ["Hf", 0.6966, 0.3057, 0.6022], ["Hf", 0.2079, 0.1058, 0.1395], ["Hf", 0.8532, 0.419, 0.3254], ["O", 0.707, 0.4752, 0.2011], ["O", 0.798, 0.6151, 0.9294], ["O", 0.0734, 0.81, 0.7392], ["Dy", 0.7661, 0.8094, 0.4818], ["Hf", 0.2214, 0.0889, 0.4321], ["O", 0.2671, 0.9686, 0.271], ["Hf", 0.4296, 0.8714, 0.311], ["Hf", 0.8261, 0.4375, 0.8355], ["Dy", 0.7024, 0.9881, 0.1328], ["O", 0.1108, 0.778, 0.3461], ["O", 0.9695, 0.5489, 0.7796], ["Hf", 0.0204, 0.5102, 0.589], ["O", 0.7703, 0.9893, 0.3306], ["Dy", 0.1731, 0.9652, 0.8272], ["Hf", 0.4788, 0.1013, 0.9059], ["O", 0.1807, 0.1689, 0.7857], ["Hf", 0.8462, 0.6457, 0.1277], ["Dy", 0.4981, 0.5228, 0.7957], ["Hf", 0.6071, 0.0874, 0.4159], ["Hf", 0.1609, 0.7892, 0.1711], ["O", 0.4161, 0.0258, 0.4444], ["O", 0.8484, 0.8629, 0.891], ["O", 0.6701, 0.4463, 0.7359], ["Hf", 0.5937, 0.3474, 0.105], ["O", 0.3682, 0.7807, 0.157], ["Hf", 0.0888, 0.8099, 0.5316], ["O", 0.382, 0.9757, 0.7968], ["O", 0.2762, 0.2381, 0.2847], ["O", 0.587, 0.7522, 0.3709], ["O", 0.1273, 0.3742, 0.6666], ["Dy", 0.15, 0.4269, 0.2415], ["O", 0.951, 0.2944, 0.879], ["O", 0.6333, 0.9675, 0.908], ["O", 0.7421, 0.1835, 0.7479], ["O", 0.4559, 0.2531, 0.7963], ["O", 0.7293, 0.754, 0.7146], ["O", 0.8858, 0.3683, 0.645], ["O", 0.9962, 0.7358, 0.1121], ["O", 0.3444, 0.1196, 0.0226], ["O", 0.4969, 0.4926, 0.4761], ["O", 0.0481, 0.1606, 0.5243], ["O", 0.8091, 0.6418, 0.3185], ["O", 0.3051, 0.2321, 0.5288]]}, "run_times": ["r²SCAN and HSE06 on the channel's crystal in our DFT code (8 atoms): 8 s on 16 vCPUs (Intel Xeon).", "melt, quench and vibrations of the glass with PET-MAD, 6 runs (87 atoms): 1,244 to 1,996 s each on 4 vCPUs (AMD EPYC).", "r²SCAN relaxation of the glass in our DFT code, 6 runs (87 atoms): 182 to 443 s each on 16 vCPUs (Intel Xeon).", "levels of the glass in our DFT code, once with HSE06 and twice with dielectric-dependent PBE0, 6 runs (87 atoms): 542 to 656 s each on 16 vCPUs (Intel Xeon).", "melt and quench of the insulator on the channel with PET-MAD, 10 runs (267 atoms): 1,197 to 1,462 s each on 16 vCPUs (AMD EPYC).", "r²SCAN relaxation of the stack in our DFT code, 10 runs (363 atoms): 322 to 644 s each on 16 vCPUs (Intel Xeon)."]}